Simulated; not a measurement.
{"formula": "Th2IrI2", "space_group": "C2/m", "property": "orbital make-up of the electronic states", "method": {"name": "r²SCAN+rVV10, with Löwdin's projections of the states", "program": "our DFT code", "known_error": "In our tests on 61 crystals, our DFT code and VASP agreed within 0.05 eV on a centre and 1 point on a share nine times in ten, but another choice of orbitals often changes a share by 10 to 60% of itself, and typically moves a centre by 0.1 eV, or by 0.3 for an early metal's d and 0.7 for a metal's p."}, "notes": ["Our DFT code projects the states on free atoms' orbitals, made orthogonal by Löwdin's method, and our own script averages over energy, so counts and shares are approximate.", "A shell's centre is the mean energy of the middle 80% of its filled states, over all its element's atoms, and its marks are the means around their 10% and 90% points. Its count includes its share of the bonds, so a formally empty shell has one too.", "Energies are from the Fermi level, and states are counted down to −12 eV, or −17 for Th 6d and I 5p. A shell may have gaps between its marks, so its centre is a mean and needn't be a level. Weight in a distant band can pull a mark far out, and the centre too.", "Densities of states are of both spins, and are converged to about 5%, except beside narrow peaks and in dips. Those at the Fermi level are averaged over about 0.1 eV, so beside a steep edge they take in its tail.", "The rest of the states lies in shells that aren't named, such as most elements' outer s, or in no orbital, as between the atoms. Most metals' empty p shells aren't projected on, so their neighbours' counts and shares take in part of that weight.", "The d shell of Th is wide enough to take in part of the neighbours' states, so its weight in the filled states and at the Fermi level can be too high.", "The f shell of Th is empty in the free atom, so its count is mixed in from other states, and its weight in the filled states and at the Fermi level depends much on the projection."], "caution": "The crystal's structure or ground state is in some doubt; see the notes after the results.", "values": {"filled_shells": {"Th 6d": {"electrons_per_atom": 2.6, "centre_eV": -2.99, "lower_mark_eV": -5.5, "upper_mark_eV": -0.4}, "Th 5f": {"electrons_per_atom": 0.5, "centre_eV": -2.63, "lower_mark_eV": -3.9, "upper_mark_eV": -0.3}, "Ir 5d": {"electrons_per_atom": 7.8, "centre_eV": -3.38, "lower_mark_eV": -4.3, "upper_mark_eV": -2.8}, "I 5p": {"electrons_per_atom": 5.2, "centre_eV": -3.81, "lower_mark_eV": -5.0, "upper_mark_eV": -2.7}}, "states_at_the_fermi_level_per_eV_per_atom": 0.53, "mean_states_per_eV_per_atom_in_ranges_from_the_fermi_level": {"−1.5 to 0 eV": 0.39, "−0.3 to 0 eV": 0.54, "0 to 0.3 eV": 0.53, "0 to 1.5 eV": 0.65}, "shares_at_the_fermi_level_percent": {"Th 6d": 61, "Th 5f": 16, "I 5p": 4, "Ir 5d": 2, "the rest": 17}, "states_at_the_fermi_level_per_eV_per_atom_of_its_element": {"Th 6d": 0.81, "Th 5f": 0.21, "Ir 5d": 0.058, "I 5p": 0.058}}, "structure": {"cell": {"a": 7.196, "b": 4.213, "c": 12.083, "beta": 113.29}, "sites": [["Th", "4i", 0.2376, 0, 0.8617], ["Ir", "2a", 0, 0, 0], ["I", "4i", 0.5662, 0, 0.3469]], "relaxed_in": "r²SCAN+rVV10", "starting_structure": "a calculated one from the Alexandria database"}, "ground_state": {"method": "r²SCAN+rVV10", "program": "our DFT code", "energy_above_hull_meV_per_atom": 0, "magnetic_order": "none"}, "notes_on_the_results": {"notes": ["Within 1.5 eV of the Fermi level the density of states, per eV and atom and averaged over about 0.1 eV, is highest (1.41) at the upper end of that range. Unaveraged, it is under 0.002, as in a gap or a very light band, from about +0.83 to +1.13 eV.", "These states are calculated without spin–orbit coupling, which would split I 5p, Ir 5d, Th 5f and Th 6d.", "The remaining notes are on the crystal's structure and ground state.", "The crystal's relaxation moved far from the starting structure.", "The crystal's structure is within 0.1 Å of space group R-3m.", "Learned potentials relaxed some other structures of this formula and put them higher, and DFT didn't calculate them, so one may still be lower."]}, "run_times": {"this_property": ["Our DFT code, r²SCAN+rVV10 single point with density of states (5 atoms, 10×10×10 k-mesh, 19×19×19 k-mesh for the density of states): 43 s on 16 vCPUs (AMD EPYC)."]}}